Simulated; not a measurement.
{"formula": "C4H12Cl4S2Zr", "space_group": "Cc", "property": "orbital make-up of the electronic states", "method": {"name": "r²SCAN+rVV10, with Löwdin's projections of the states", "program": "our DFT code", "known_error": "In our tests on 61 crystals, our DFT code and VASP agreed within 0.05 eV on a centre and 1 point on a share nine times in ten, but another choice of orbitals often changes a share by 10 to 60% of itself, and typically moves a centre by 0.1 eV, or by 0.3 for an early metal's d and 0.7 for a metal's p."}, "notes": ["Our DFT code projects the states on free atoms' orbitals, made orthogonal by Löwdin's method, and our own script averages over energy, so counts and shares are approximate.", "A shell's centre is the mean energy of the middle 80% of its filled states, over all its element's atoms, and its marks are the means around their 10% and 90% points. Its count includes its share of the bonds, so a formally empty shell has one too.", "Energies are from the valence-band top, and states are counted down to −12 eV, or −17 for Zr 4d, C 2p, S 3p and Cl 3p. A shell may have gaps between its marks, so its centre is a mean and needn't be a level. Weight in a distant band can pull a mark far out, and the centre too.", "The shares of the highest filled and the lowest empty state are means over any states that are degenerate with them. Those within 0.3 eV can differ, since a flatter band nearby can outweigh that state.", "The rest of the states lies in shells that aren't named, such as most elements' outer s, or in no orbital, as between the atoms. Most metals' empty p shells aren't projected on, so their neighbours' counts and shares take in part of that weight.", "The remaining notes are on the crystal's structure and ground state.", "In a crystal of molecules, the gap in r²SCAN+rVV10 was typically 35 to 45% narrower than by G₀W₀ in our tests."], "structure": {"cell": {"a": 6.327, "b": 25.564, "c": 8.367, "beta": 107.01}, "sites": [["Zr", "4a", 0.003, 0.1075, 0.0025], ["C", "4a", 0.0061, 0.2522, 0.0778], ["C", "4a", 0.0046, 0.4405, 0.173], ["C", "4a", 0.2085, 0.2985, 0.705], ["C", "4a", 0.3411, 0.4128, 0.0447], ["H", "4a", 0.1416, 0.2388, 0.1831], ["H", "4a", 0.0901, 0.477, 0.2183], ["H", "4a", 0.1471, 0.2597, 0.7214], ["H", "4a", 0.0772, 0.3273, 0.6869], ["H", "4a", 0.0654, 0.26, -0.0294], ["H", "4a", 0.2237, 0.4128, 0.92], ["H", "4a", 0.3477, 0.3089, 0.8123], ["H", "4a", 0.4096, 0.056, 0.5421], ["H", "4a", 0.4782, 0.3867, 1.0483], ["H", "4a", 0.4328, 0.2124, 0.6112], ["H", "4a", 0.4026, 0.4521, 0.0808], ["H", "4a", 0.3968, 0.0703, 0.7477], ["S", "4a", 0.2009, 0.3883, 0.1888], ["S", "4a", 0.2942, 0.2972, 0.5179], ["Cl", "4a", 0.1191, 0.0253, 0.926], ["Cl", "4a", 0.2016, 0.1622, 0.8553], ["Cl", "4a", 0.1934, 0.425, 0.5832], ["Cl", "4a", 0.2363, 0.1264, 0.2797]], "relaxed_in": "r²SCAN+rVV10", "starting_structure": "a measured one from the Crystallography Open Database"}, "values": {"filled_shells": {"Zr 4d": {"electrons_per_atom": 2.4, "centre_eV": null, "lower_mark_eV": null, "upper_mark_eV": -1.7}, "C 2p": {"electrons_per_atom": 3.4, "centre_eV": null, "lower_mark_eV": null, "upper_mark_eV": -2.5}, "H 1s": {"electrons_per_atom": 0.6, "centre_eV": -4.58, "lower_mark_eV": -8.1, "upper_mark_eV": -2.1}, "S 3p": {"electrons_per_atom": 4.1, "centre_eV": null, "lower_mark_eV": null, "upper_mark_eV": -0.1}, "Cl 3p": {"electrons_per_atom": 5.4, "centre_eV": -1.96, "lower_mark_eV": -3.1, "upper_mark_eV": -1.2}}, "shares_within_0.3_eV_of_the_valence_band_top_percent": {"S 3p": 69, "Cl 3p": 12, "H 1s": 9, "C 2p": 5, "Zr 4d": 3, "the rest": 3}, "shares_within_0.3_eV_of_the_conduction_band_bottom_percent": {"Zr 4d": 75, "Cl 3p": 17, "C 2p": 2, "H 1s": 1, "S 3p": 1, "the rest": 5}, "shares_of_the_highest_filled_state_percent": {"S 3p": 68, "Cl 3p": 15, "H 1s": 9, "C 2p": 4, "Zr 4d": 2, "the rest": 3}, "shares_of_the_lowest_empty_state_percent": {"Zr 4d": 77, "Cl 3p": 13, "C 2p": 2, "H 1s": 1, "the rest": 6}}, "ground_state": {"method": "r²SCAN+rVV10", "program": "our DFT code", "energy_above_hull_meV_per_atom": 10, "magnetic_order": "none"}, "notes_on_the_results": {"notes": ["Part of Zr 4d lies far down, among the s bands, which pull its lower mark down to −11.5 eV, and can pull its centre too, which comes out at −3.23 eV, so neither is given as a value.", "Part of C 2p lies far down, among the s bands, which pull its lower mark down to −6.8 eV, and can pull its centre too, which comes out at −4.46 eV, so neither is given as a value.", "Part of S 3p lies far down, among the s bands, which pull its lower mark down to −7.7 eV, and can pull its centre too, which comes out at −2.55 eV, so neither is given as a value."]}, "run_times": {"this_property": ["Our DFT code, r²SCAN+rVV10 single point with density of states (46 atoms, 75 k-points, 700-point k-mesh for the density of states): 5.2 min on 16 vCPUs (AMD EPYC)."]}}